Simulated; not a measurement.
{"formula": "Ca2PaNpO8", "space_group": "P2/m", "property": "band gap", "method": {"name": "HSE06, without phonons or spin–orbit coupling, but for the values that name the coupling", "program": "dft", "known_error": "In our three tests on gaps that end in an empty f level, HSE06 without spin–orbit coupling lay 0 to 1.1 eV above the measured optical gap."}, "notes": ["The change that spin–orbit coupling makes to the gap is from HSE06 made self-consistent with it.", "Coordinates of k are in the reciprocal axes of the conventional cell.", "The remaining notes are on the crystal's structure and ground state.", "Few compounds of Pa have been made, so a missing competing phase is likelier than usual."], "structure": {"cell": {"a": 3.841, "b": 7.4, "c": 5.445, "beta": 95.89}, "sites": [["Ca", "2i", 0, 0.2506, 0], ["Pa", "1g", 0.5, 0, 0.5], ["Np", "1h", 0.5, 0.5, 0.5], ["O", "2m", 0.0343, 0, 0.266], ["O", "2n", 0.069, 0.5, 0.2801], ["O", "4o", 0.4509, 0.2685, 0.7222]], "relaxed_in": "r²SCAN", "starting_structure": "a calculated one from the Alexandria database"}, "values": {"band_gap_eV": 2.34, "gap_type": "indirect, but nearly direct", "valence_top_at": "zone-boundary point k = (0.5, 0, −0.5)", "conduction_bottom_at": "zone-boundary point k = (0.5, 0, 0)", "least_direct_gap_eV": 2.36, "least_direct_gap_at": "zone-boundary point k = (0.5, 0, −0.5)", "band_gap_with_spin_orbit_eV": 2.14, "least_direct_gap_with_spin_orbit_eV": 2.15}, "ground_state": {"method": "r²SCAN", "program": "dft", "energy_above_hull_meV_per_atom": 64, "band_gap_eV": 1.08, "band_gap_with_spin_orbit_eV": 0.97, "magnetic_order": "none"}, "notes_on_the_results": {"notes": ["The coupling changes the ground state's gap by at most a third, and on average narrows its direct gaps by under a third of the least one, so the bands are taken not to be inverted by it."]}, "run_times": {"this_property": ["HSE06 single point with band energies, 2 runs (12 atoms, bands at 8 k-points): 2.4 min (84 k-points) and 2.6 min (108 k-points) on 16 vCPUs (Intel Xeon).", "HSE06+SOC single point with band energies (12 atoms, 84 k-points, bands at 3 k-points): 5.7 min on 16 vCPUs (AMD EPYC).", "Together these used 2.9 vCPU-hours."]}}